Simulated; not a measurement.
{"subject": "Diffusion of one Mo adatom on two layers of pseudomorphic Pd on Mo(110)", "series": ["Adatoms on two layers of pseudomorphic Pd on Mo(110), in which the adatom changes", "Mo adatoms on Mo(110), with a pseudomorphic cap beneath them, in which the cap changes"], "substrate": "The cell has Mo₄₈Pd₃₂ and one adatom, in 10.89 × 10.89 Å at 109°, and is 24.4 Å high. It was cut from the bcc crystal (a = 3.143 Å in r²SCAN+rVV10), with close-packed rows along x, and its lowest 32 atoms are held. The added element's arrangement is a chosen model, begun on the sites that continue the metal's own stacking, and wasn't compared with others, such as mixed, clustered or misfitted ones. The clean slab was relaxed in each semilocal method, also from one random shake, after which it distorted by up to 0.47 Å in r²SCAN+rVV10 (which lowers the cell by 0.94 eV). Each method keeps its own lowest structure, and the others' began from r²SCAN+rVV10's. The lowest site's slab was also relaxed without its adatom. That found nothing lower in r²SCAN+rVV10, PBEsol and RPBE, though in r²SCAN+rVV10, PBEsol and RPBE the whole top layer has moved with the adatom on it, which may depend on the cell's size. No other reconstruction was tried, whatever the real face does.", "method": {"r²SCAN+rVV10": "Plane-wave PAW in the DFT code, with a cutoff of 450 eV (the middle of a smooth one), 3 × 3 k-points centred on Γ, Gaussian smearing of 0.15 eV extrapolated to zero, and a dipole correction. Spin is collinear, with a free moment. Each site and saddle is converged to 0.03 eV/Å on DFT's own forces, and each saddle's DFT curvature along its path is negative or nearly zero, unless a doubt says otherwise. Forces had an SCF tolerance of 1e-6 eV an atom, which is looser than the default. Each energy had the default, and the program's search for lower electronic states.", "PBEsol": "Converged in the same way at its own lattice constant (-0.4%), with a cutoff of 420 eV. r²SCAN+rVV10's points didn't give its barriers, so it had a search of its own, from those paths.", "RPBE": "Converged in the same way at its own lattice constant (+1.0%), with a cutoff of 420 eV. Its points began at r²SCAN+rVV10's, and it had no search of its own for other sites or paths.", "search": "The learned potential PET-MAD-S v1.6.0 and then PET-OMAD-S v1.0.0, corrected to this case's 101 r²SCAN+rVV10 points, proposed the structures. From 9 unlike places it found 2 sites and traced 19 paths between sites, and 6 exchanges with one surface atom, of which DFT followed the lowest if it came within about 0.6 eV of the hops. Every energy here is DFT's, but which sites a saddle joins, and the stability of each point in other directions, rest on that corrected potential.", "left_out": "The energies have no zero-point or thermal part, and no spin–orbit coupling. The cell is neutral, and the surface has no defects but those named."}, "known_errors": ["No measurement on a strained, capped, alloyed or partly covered metal was compared. Against 87 measured barriers on flat faces, mostly of metals, r²SCAN+rVV10's median error is 26% (0.08 eV), more often too high than too low, which misses our mark of 20%. Between cases that share an adatom or a substrate and differ by over 0.1 eV, it has the right order in 169 of 186 pairs, with a mean error of 47% of the mean difference. The measurements have errors too, and those of different laboratories sometimes differ severalfold. On the 67 that all three have, the median errors are 25% in r²SCAN+rVV10, 26% in PBEsol and 19% in RPBE.", "Against 26 measured adsorption energies of metal atoms, nearly all on metals, r²SCAN+rVV10's median error is 26% (0.53 eV; always guessing the measured median gives 15%), and it binds too strongly in 21. That misses our mark of 10%.", "A harder search from other starts, begun on another potential, was made for 24 random cases of this sort. It changed none of 31 barriers by over 0.03 eV, and 2 more had a value in only one of the searches. Rearranged structures are only met by chance, and it met one over 0.1 eV below the usual search's lowest in 1 of those cases. In one its lowest site was 1.6 eV (20%) higher.", "In 15 random cases on flat metals, two more layers with a finer k-mesh and more vacuum changed barriers by a mean of 0.01 eV (2% of their mean size) and at most 0.03 eV, and adsorption energies by a mean of 0.04 eV (1% or less of their mean size) and at most 0.14 eV. In 1 case the larger cell gave no barrier. In one more the two cells' lowest sites were unlike structures, 2.8 eV apart.", "In 11 random cases on flat metals, a wider cell changed barriers by a mean of 0.01 eV (3% of their mean size) and at most 0.07 eV, and adsorption energies by a mean of 0.04 eV (1% of their mean size) and at most 0.11 eV. In one more the two cells' lowest sites were unlike structures, 1.1 eV apart."], "meanings": "An adsorption energy is from the clean slab and the free atom, and is negative where the atom binds. A barrier for hopping is the highest saddle on the lowest route that was found from the adatom's lowest site to a copy of it, less that site's energy. A structure counts as rearranged, and not as a site, if an atom of the slab has left its place, or if the adatom lies over 2 Å below where it would touch the slab from above (by covalent radii). In an exchange the adatom takes a surface atom's place, and that atom becomes the adatom. Its barrier also counts from the lowest site.", "doubts": ["Some of these results are doubtful; see the notes after them."], "energies_eV": {"barrier for exchange with a surface atom": {"r²SCAN+rVV10": 0.362, "PBEsol": 0.24, "RPBE": 0.403}, "adsorption energy": {"r²SCAN+rVV10": -4.036, "PBEsol": -5.159, "RPBE": -3.648}, "adsorption energy in the rearranged structure": {"r²SCAN+rVV10": -4.73}}, "not_found": ["PBEsol has no barrier for hopping in the easiest direction, as it didn't converge on a saddle at the top of the path.", "The barrier for hopping in the easiest direction isn't given in r²SCAN+rVV10 and RPBE, as r²SCAN+rVV10's lowest route is at its top mostly a shift of the whole reconstructed layer, and not a move of the adatom. That route's top lies 0.70 and 0.65 eV above the site."], "agreement_between_methods": ["The adsorption energy spans 1.511 eV among these 3 methods, or 35% of their mean size.", "They agree on the sign of each energy that more than one of them gives."], "routes_in_r²SCAN+rVV10": {"barrier for exchange with a surface atom": "On the corrected potential the Pd atom that is pushed out ends 1.9 Å from where the adatom was, across [001]."}, "sites_and_saddles_in_r²SCAN+rVV10": {"lowest site": {"nearest_neighbours_A": "1 Pd at 2.35, 1 Pd at 2.36, 1 Pd at 2.38, 1 Pd at 2.41", "height_over_the_clean_slab's_outermost_atom_A": 1.24, "most_displaced_atom_of_the_slab": "Pd, by 1.09 Å, with its neighbours 1 Mo at 2.35, 1 Pd at 2.61 Å", "adatom's_Bader_charge_e": 0.9, "adatom's_Hirshfeld_moment_muB": 1.36, "cell's_moment_muB": 1.46, "change_in_the_work_function_eV": -0.44, "atoms_around_the_adatom_A": "Mo 0.00 0.00 0.00; Pd 1.38 1.56 -1.08; Pd -1.32 -1.57 -1.17; Pd -1.59 1.38 -1.12; Pd 1.57 -1.38 -1.21; Pd -0.21 0.22 -3.29; Pd 0.03 3.88 -1.21; Pd -0.11 -3.95 -1.20; Pd 2.53 0.25 -3.33"}, "saddle of the hop, whose barrier isn't given": {"energy_over_the_lowest_site_eV": 0.704, "nearest_neighbours_A": "1 Pd at 2.31, 1 Pd at 2.40, 1 Pd at 2.42, 1 Pd at 2.69, 1 Pd at 2.72", "height_over_the_clean_slab's_outermost_atom_A": 0.71, "most_displaced_atom_of_the_slab": "Pd, by 1.50 Å, with its neighbours 1 Pd at 2.50, 1 Pd at 2.53, 1 Pd at 2.56, 1 Pd at 2.66, 1 Pd at 2.74, 1 Pd at 2.87 Å", "adatom's_Bader_charge_e": 0.94, "adatom's_Hirshfeld_moment_muB": 1.42, "cell's_moment_muB": 1.27, "change_in_the_work_function_eV": -0.24, "adatom's_rough_share_of_the_motion_along_the_path": 0.04, "atoms_around_the_adatom_A": "Mo 0.00 0.00 0.00; Pd -0.01 -2.23 -0.61; Pd -1.47 1.76 -0.70; Pd 1.36 1.88 -0.68; Pd 2.42 -0.97 -0.67; Pd -2.48 -0.98 -0.58; Pd 0.59 0.14 -2.79; Pd -2.12 0.22 -2.92; Pd -1.27 -2.37 -2.91; Pd -0.27 2.76 -2.92; Pd 1.51 -2.41 -2.89"}, "saddle of the exchange": {"energy_over_the_lowest_site_eV": 0.362, "nearest_neighbours_A": "1 Pd at 2.27, 1 Pd at 2.34, 2 Pd at 2.39, 1 Pd at 2.70", "height_over_the_clean_slab's_outermost_atom_A": 0.53, "most_displaced_atom_of_the_slab": "Pd, by 1.58 Å, with its neighbours 1 Mo at 2.27, 1 Pd at 2.48, 1 Pd at 2.56 Å", "adatom's_Bader_charge_e": 0.96, "adatom's_Hirshfeld_moment_muB": 0.9, "cell's_moment_muB": 0.89, "change_in_the_work_function_eV": -0.19, "adatom's_rough_share_of_the_motion_along_the_path": 0.65, "atoms_around_the_adatom_A": "Mo 0.00 0.00 0.00; Pd 1.39 1.79 0.00; Pd 1.32 -1.87 -0.47; Pd -1.94 1.32 -0.44; Pd -1.72 -1.59 -0.50; Pd -0.63 0.19 -2.62; Pd 2.09 0.10 -2.49; Pd -0.35 3.60 -0.45; Pd 0.04 -2.43 -2.75; Pd 1.09 2.65 -2.65; Pd -0.48 -4.02 -0.48; Pd 3.81 1.46 -0.45; Pd 3.88 -1.23 -0.57"}, "end of the exchange": {"nearest_neighbours_A": "1 Pd at 2.38, 1 Pd at 2.49, 1 Pd at 2.56, 1 Pd at 2.61, 1 Pd at 2.63, 1 Pd at 2.68, 1 Pd at 2.70, 1 Pd at 2.75", "height_over_the_clean_slab's_outermost_atom_A": -0.08, "most_displaced_atom_of_the_slab": "Pd, by 2.06 Å, with its neighbours 1 Mo at 2.38, 1 Pd at 2.64, 1 Pd at 2.70 Å", "place": "in the place of the atom that it pushed out", "adatom's_Bader_charge_e": 1.1, "adatom's_Hirshfeld_moment_muB": 0.0, "change_in_the_work_function_eV": -0.39, "atoms_around_the_adatom_A": "Mo 0.00 0.00 0.00; Pd 1.15 1.11 1.76; Pd -2.48 0.15 0.20; Pd -0.14 -1.41 -2.14; Pd 1.32 -2.25 0.16; Pd -1.18 1.18 -2.03; Pd -1.36 -2.31 0.15; Pd -0.26 2.68 0.08; Pd 1.53 1.15 -1.97; Pd 2.95 0.04 0.15; Pd 2.58 -1.39 -2.13; Pd 2.50 2.77 0.09; Pd -2.88 -1.34 -2.11; Pd -2.99 2.81 0.08"}, "other site 1": {"energy_over_the_lowest_site_eV": 0.081, "place": "a long bridge (the lattice's own site)", "nearest_neighbours_A": "1 Pd at 2.34, 1 Pd at 2.35, 1 Pd at 2.39, 1 Pd at 2.41", "height_over_the_clean_slab's_outermost_atom_A": 1.23, "most_displaced_atom_of_the_slab": "Pd, by 0.63 Å", "adatom's_Bader_charge_e": 0.9, "adatom's_Hirshfeld_moment_muB": 1.37, "cell's_moment_muB": 1.51, "change_in_the_work_function_eV": -0.44, "atoms_around_the_adatom_A": "Mo 0.00 0.00 0.00; Pd -1.39 -1.54 -1.09; Pd 1.31 1.60 -1.13; Pd 1.60 -1.34 -1.15; Pd -1.57 1.40 -1.18; Pd 0.24 -0.17 -3.31; Pd -0.06 -3.86 -1.20; Pd 0.11 3.98 -1.19; Pd -2.50 -0.19 -3.34"}}, "in_the_other_searches": {"PBEsol": {"lowest site": {"nearest_neighbours_A": "1 Pd at 2.34, 1 Pd at 2.35, 1 Pd at 2.37, 1 Pd at 2.39", "size_of_the_adatom's_moment_muB": 0.86}}}, "clean_surface": {"work_function_eV": {"r²SCAN+rVV10": 5.3, "PBEsol": 5.35, "RPBE": 5.06}, "top_layer's_d_band_centre_from_the_Fermi_level_eV": {"r²SCAN+rVV10": {"Pd": -1.67}}}, "free_atom": {"moment_muB": {"r²SCAN+rVV10": 6.0, "PBEsol": 6.0, "RPBE": 6.0}}, "notes_on_the_results": {"doubts": ["r²SCAN+rVV10 converged on a lower minimum than the one given, which the search's last paths don't include, so it may have missed a lower site.", "The search met a structure in which the atom has gone beneath the surface, or displaced or reacted with its atoms, and which is 0.69 eV lower in r²SCAN+rVV10 and 0.87 eV lower in PBEsol. So any barriers are those of a metastable adatom. In r²SCAN+rVV10 that structure is the exchange's end.", "In r²SCAN+rVV10 and PBEsol a path between sites that is lower than the hop leads down into a rearranged structure, on the corrected potential. It wasn't counted as a hop, so the atom may well sink or react before it hops, and no rates are given.", "At the lowest site one of the slab's atoms has moved by 1.1 Å, so the adatom is partly embedded or the surface has buckled under it.", "At the saddle of the exchange an atom far from the adatom has moved by 0.8 Å, so its energy probably depends on the cell's size."]}, "run_times": ["r²SCAN+rVV10 relaxation of a bulk metal in the DFT code (1 atoms): 9 s on 8 vCPUs (AMD EPYC).", "r²SCAN+rVV10 relaxation of a clean slab (80 atoms): 686 s on 16 vCPUs (AMD EPYC).", "search for sites and paths on the learned potential PET-MAD-S v1.6.0 (81 atoms): 1,563 s on 8 vCPUs (AMD EPYC).", "r²SCAN+rVV10 single points that steer the search in the DFT code, 25 runs (81 atoms): 159 to 683 s each on 16 vCPUs (AMD EPYC, Intel Xeon).", "search for sites and paths on the learned potential PET-OMAD-S v1.0.0, corrected to the DFT points so far, 18 runs (81 atoms): 444 to 1,628 s each on 16 vCPUs (AMD EPYC, Intel Xeon).", "r²SCAN+rVV10 points that settle a minimum, and its search for lower states, in the DFT code, 6 runs (81 atoms): 756 to 1,716 s each on 16 vCPUs (AMD EPYC, Intel Xeon).", "r²SCAN+rVV10 points that settle a saddle, and its search for lower states, in the DFT code, 9 runs (81 atoms): 809 to 1,472 s each on 16 vCPUs (AMD EPYC).", "r²SCAN+rVV10 single point of a clean slab, with the search for lower states, in the DFT code (80 atoms): 733 s on 16 vCPUs (AMD EPYC).", "r²SCAN+rVV10 states of a free atom in the DFT code (1 atoms): 25 s on 8 vCPUs (AMD EPYC).", "PBEsol relaxation of a bulk metal in the DFT code (1 atoms): 7 s on 8 vCPUs (AMD EPYC).", "PBEsol relaxation of a clean slab, 2 runs (80 atoms): 36 to 327 s each on 16 vCPUs (AMD EPYC).", "PBEsol single point of a clean slab, with the search for lower states, in the DFT code (80 atoms): 518 s on 16 vCPUs (AMD EPYC).", "PBEsol states of a free atom in the DFT code (1 atoms): 10 s on 8 vCPUs (AMD EPYC).", "PBEsol points that settle a minimum, and its search for lower states, in the DFT code, 4 runs (81 atoms): 421 to 997 s each on 16 vCPUs (AMD EPYC).", "PBEsol points that settle a saddle, and its search for lower states, in the DFT code, 11 runs (81 atoms): 245 to 1,638 s each on 16 vCPUs (AMD EPYC, Intel Xeon).", "PBEsol single points that steer the search in the DFT code, 11 runs (81 atoms): 161 to 379 s each on 16 vCPUs (AMD EPYC, Intel Xeon).", "PBEsol single points that steer the search in the DFT code (81 atoms): 13 s on one H100.", "PBEsol points that settle a minimum, and its search for lower states, in the DFT code (81 atoms): 38 s on one H100.", "RPBE relaxation of a bulk metal in the DFT code (1 atoms): 7 s on 8 vCPUs (AMD EPYC).", "RPBE relaxation of a clean slab, 2 runs (80 atoms): 45 to 316 s each on 16 vCPUs (AMD EPYC).", "RPBE single point of a clean slab, with the search for lower states, in the DFT code (80 atoms): 521 s on 16 vCPUs (AMD EPYC).", "RPBE states of a free atom in the DFT code (1 atoms): 9 s on 8 vCPUs (AMD EPYC).", "RPBE points that settle a minimum, and its search for lower states, in the DFT code, 2 runs (81 atoms): 514 to 774 s each on 16 vCPUs (AMD EPYC, Intel Xeon).", "RPBE points that settle a saddle, and its search for lower states, in the DFT code, 4 runs (81 atoms): 684 to 1,472 s each on 16 vCPUs (AMD EPYC).", "r²SCAN+rVV10 single points that steer the search in the DFT code (81 atoms): 19 s on one H100.", "r²SCAN+rVV10 relaxation of a clean slab (80 atoms): 25 s on one H100.", "r²SCAN+rVV10 single point of a clean slab, with the search for lower states, in the DFT code (80 atoms): 37 s on one H100.", "PBEsol relaxation of a clean slab (80 atoms): 18 s on one H100.", "PBEsol single point of a clean slab, with the search for lower states, in the DFT code (80 atoms): 22 s on one H100.", "RPBE relaxation of a clean slab (80 atoms): 20 s on one H100.", "RPBE single point of a clean slab, with the search for lower states, in the DFT code (80 atoms): 23 s on one H100."]}